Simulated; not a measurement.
{"formula": "Ga2Te2Se", "space_group": "Cc", "property": "surface energy and band edges", "of": {"face": "(1 1 0)", "terminations": ["Ga, with Te at 0.71 Å beneath it as cut", "Te, with Te at 0.86 Å and Ga at 0.95 Å beneath it as cut"]}, "method": {"name": "r²SCAN+rVV10 on a slab, with HSE06 for the band edges that are marked so", "program": "dft", "known_error": "We haven't tested such a face's values against measurement."}, "notes": ["The surface stress is rough: in our test on one face of a metal, it went from 0.8 to 1.9 N/m with the mesh and the thickness.", "The cut breaks 6.0 Ga–Te (2.64 to 2.68 Å) bonds per nm², for the two new faces together.", "The slab's two sides differ, so its energy and stress are their means, and any pair of numbers is in the order of the terminations.", "The slab is bare and stoichiometric. A learned potential (PET-OMat) chose its cut and starting positions, from which r²SCAN+rVV10 relaxed it, with its middle held. A reconstruction may have been missed.", "The remaining notes are on the crystal's structure and ground state.", "The gap in r²SCAN+rVV10 is typically 20 to 30% too narrow, by our tests.", "With spin–orbit coupling a gap in r²SCAN+rVV10 is usually too narrow, so it needn't be nearer the real one than the gap without."], "caution": "Some of these results are doubtful; see the notes after them.", "values": {"mean_surface_energy_J_per_m2": 0.56, "ionisation_energy_eV": null, "electron_affinity_eV": null, "mean_tensile_surface_stress_averaged_over_directions_N_per_m": 0.1, "outer_atoms_move_out_from_slab_middle_A": [{"Ga": -1.22}, {"Te": -0.14}]}, "structure": {"cell": {"a": 12.297, "b": 7.06, "c": 7.907, "beta": 120.76}, "sites": [["Ga", "4a", 0, 0.057, 0], ["Ga", "4a", 0.1551, 0.3948, 0.4973], ["Te", "4a", 0.0133, 0.4159, 0.1093], ["Te", "4a", 0.3562, 0.3877, 0.1137], ["Se", "4a", 0.1992, 0.0888, 0.6331]], "relaxed_in": "r²SCAN+rVV10", "starting_structure": "a calculated one from the Open Quantum Materials Database", "slab": {"atoms": 40, "thickness_A": 23.5, "surface_cell": {"a": 7.09, "b": 7.91, "gamma": 116.3}}}, "ground_state": {"method": "r²SCAN+rVV10", "program": "dft", "energy_above_hull_meV_per_atom": 15, "magnetic_order": "none"}, "notes_on_the_results": {"notes": ["Once relaxed, the slab seems to have an electric field inside, which tilts its levels from one face to the other. So its levels are unreliable, and aren't given as values.", "Relaxing forms new Ga–Se bonds of 2.55 Å.", "It moves Ga atoms by up to 2.1 Å, so the values are of a face that has rearranged, and may no longer end as it was cut.", "The slab has next to no gap, because its faces have states of their own or charge passes between them. Moments or a larger reconstruction could open a gap and lower the energy.", "The values leave out spin–orbit coupling, which takes the crystal's gap from 1.47 to 1.29 eV, and can move both band edges.", "Another cut of this face gives 0.51 J/m², as the mean of its two sides."]}, "run_times": {"this_property": ["The learned potential PET-OMat, first guess at the structure, which DFT may not use (10 atoms): 9 s on 4 vCPUs (AMD EPYC).", "The learned potential PET-OMat, screening and relaxations of candidate slabs, 3 runs (at most 128 atoms): from 58 s (1 face) to 5.4 min (14 faces) on 16 vCPUs, summing to 7.5 min.", "r²SCAN+rVV10 single point, 31 runs: from 12 s (20 atoms, 30 k-points) to 7.1 min (100 atoms, 20 k-points, cell with vacuum) on 16 vCPUs, summing to 48 min.", "r²SCAN+rVV10 single point, 4 runs (10 atoms): from 10 s (48 k-points) to 48 s (120 k-points) on 4 vCPUs (AMD EPYC), summing to 79 s.", "r²SCAN+rVV10 relaxation in a fixed cell, 10 runs (cell with vacuum): from 29 s (30 atoms, 6 k-points, 6 steps) to 3.1 min (40 atoms, 30 k-points, 6 steps) on 16 vCPUs, summing to 18 min.", "r²SCAN+rVV10 single point with band energies, 3 runs (cell with vacuum): from 87 s (50 atoms, 12 k-points, bands at 17 k-points) to 4.0 min (80 atoms, 6 k-points, bands at 17 k-points) on 16 vCPUs, summing to 9.3 min.", "r²SCAN+rVV10 single point with band energies, 2 runs (10 atoms, bands at 1 k-point): 6 s (3×3×3 k-mesh) and 9 s (60 k-points) on 4 vCPUs (AMD EPYC).", "HSE06 single point with band energies (10 atoms, 60 k-points, bands at 3 k-points): 33 s on 16 vCPUs (AMD EPYC).", "HSE06 single point, 4 runs (cell with vacuum): from 2.0 min (30 atoms, 6 k-points) to 2.8 min (30 atoms, 9 k-points) on 16 vCPUs (AMD EPYC), summing to 9.1 min.", "Together these used 25 vCPU-hours.", "These runs were for 6 cuts of its faces together."]}}